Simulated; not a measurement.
{"formula": "LaY7O12", "space_group": "I2_12_12_1", "property": "Seebeck coefficient against doping and temperature", "of": {"carriers": "electrons"}, "method": {"name": "Boltzmann equation at a constant relaxation time, on r²SCAN's bands with spin–orbit coupling", "program": "The DFT code and BoltzTraP2 26.3.1", "known_error": "In our only tests with gaps over 1 eV in r²SCAN, on three oxides and TiCoSb, whose gaps reach 2.2 eV, it fell short of all 14 measured coefficients, typically by a third."}, "notes": ["BoltzTraP2 interpolated the bands from 68 k-points that symmetry leaves distinct, and misses further points near the edges by about 2 meV.", "Each mass is that of one parabolic band with as many electrons and the same conductivity or Seebeck coefficient.", "The values without an axis are for grains of all orientations side by side.", "While one sign of carrier conducts, the coefficient depends on how the relaxation time changes with energy, and not on its length. The second set of values has scattering in proportion to the density of states, which in doped crystals missed measurements by more, nearly always falling short, and sometimes had the wrong sign.", "The highest power factor is sought among the dopings of 10¹⁷ to 10²¹ per cm³ that give the coefficient the carriers' own sign, and leave the Fermi level within 0.5 eV of the gap.", "Doping only moves the Fermi level in the static crystal's bands, which is crude at 10²¹ per cm³. Phonon drag and polarons are left out, and whether the crystal can be so doped or so heated isn't calculated.", "The remaining notes are on the crystal's structure and ground state.", "The gap in r²SCAN is typically 20 to 30% too narrow, by our tests."], "structure": {"cell": {"a": 10.697, "b": 10.707, "c": 10.721}, "sites": [["La", "4c", 0, 0.25, 0.2214], ["Y", "4a", 0.2852, 0, 0.25], ["Y", "4a", 0.7786, 0, 0.25], ["Y", "4b", 0.25, 0.214, 0], ["Y", "4b", 0.25, 0.7178, 0], ["Y", "4c", 0, 0.25, 0.7172], ["Y", "8d", 0.0025, 0.4989, 0.9955], ["O", "8d", 0.0977, 0.141, 0.869], ["O", "8d", 0.104, 0.3658, 0.3765], ["O", "8d", 0.1289, 0.4001, 0.6432], ["O", "8d", 0.1335, 0.0897, 0.134], ["O", "8d", 0.1394, 0.1305, 0.5988], ["O", "8d", 0.146, 0.3711, 0.0971]], "relaxed_in": "r²SCAN", "starting_structure": "a guess, made by putting other elements into another crystal's structure, and relaxing or resizing it with learned potentials"}, "values": {"net_doping_per_cm3": [1e+18, 1e+19, 1e+20, 1e+21], "seebeck_coefficient_microvolt_per_K": {"300 K": [-426, -233, -81, -6], "600 K": [-517, -321, -143, -16], "900 K": [-571, -374, -186, -35]}, "seebeck_coefficient_with_scattering_by_density_of_states_microvolt_per_K": {"300 K": [-373, -185, -47, 33], "600 K": [-462, -266, -93, 36], "900 K": [-513, -316, -131, 22]}, "seebeck_coefficient_by_axis_microvolt_per_K": {"a": {"300 K": [-426, -233, -80, -10], "600 K": [-518, -322, -144, -21], "900 K": [-572, -375, -188, -39]}, "b": {"300 K": [-425, -233, -81, -6], "600 K": [-517, -321, -142, -14], "900 K": [-570, -373, -185, -33]}, "c": {"300 K": [-425, -233, -80, -3], "600 K": [-517, -321, -142, -13], "900 K": [-570, -373, -185, -33]}}, "conductivity_over_relaxation_time_1e18_per_ohm_m_s": {"300 K": [0.046, 0.45, 4.1, 23], "600 K": [0.042, 0.42, 3.9, 20], "900 K": [0.037, 0.37, 3.4, 17]}, "conductivity_over_relaxation_time_by_axis_1e18_per_ohm_m_s": {"a": {"300 K": [0.047, 0.47, 4.3, 26], "600 K": [0.043, 0.43, 4.0, 22], "900 K": [0.038, 0.38, 3.5, 18]}, "b": {"300 K": [0.045, 0.44, 4.1, 22], "600 K": [0.041, 0.41, 3.8, 19], "900 K": [0.036, 0.36, 3.3, 16]}, "c": {"300 K": [0.045, 0.44, 4.1, 21], "600 K": [0.041, 0.41, 3.8, 19], "900 K": [0.036, 0.36, 3.3, 16]}}, "fermi_level_above_the_conduction_band_bottom_eV": {"300 K": [-0.06, 0.0, 0.12, 0.45], "600 K": [-0.18, -0.06, 0.1, 0.42], "900 K": [-0.33, -0.15, 0.06, 0.38]}, "conductivity_mass_in_electron_masses": {"300 K": [0.62, 0.62, 0.68, 1.2], "600 K": [0.67, 0.68, 0.73, 1.4], "900 K": [0.76, 0.77, 0.83, 1.7]}, "seebeck_mass_in_electron_masses": {"300 K": [0.59, 0.59, 0.6, 0.21], "600 K": [0.6, 0.6, 0.61, 0.27], "900 K": [0.61, 0.61, 0.61, 0.39]}, "highest_power_factor_over_relaxation_time_1e10_W_per_m_K2_s": {"300 K": 3.0, "600 K": 7.9, "900 K": 12}, "doping_at_that_power_factor_per_cm3": {"300 K": 4e+19, "600 K": 1e+20, "900 K": 1e+20}, "seebeck_coefficient_at_that_power_factor_microvolt_per_K": {"300 K": -137, "600 K": -145, "900 K": -163}, "gap_of_these_bands_eV": 4.29}, "ground_state": {"method": "r²SCAN", "program": "dft", "energy_above_hull_meV_per_atom": 13, "magnetic_order": "none"}, "notes_on_the_results": {"notes": ["The bands have a gap of 4.29 eV, against a gap of 4.31 eV without spin–orbit coupling. r²SCAN puts empty f bands too low and filled ones too high, so these results would be unreliable if the narrow f bands of La lay near a band edge, which this calculation doesn't tell.", "Within 0.3 eV of their bottom, the conduction bands have minima at Γ (one valley)."]}, "run_times": {"this_property": ["r²SCAN+SOC single point with band energies, 3 runs (40 atoms, 3×3×3 k-mesh): from 50 s (bands at 9 k-points) to 3.6 min (bands at 82 k-points) on 16 vCPUs (AMD EPYC), summing to 5.6 min.", "BoltzTraP2, band interpolation and Boltzmann transport (40 atoms, 70 bands, 68 irreducible k-points): 9 s on 4 vCPUs (Intel Xeon).", "BoltzTraP2, band interpolation and search for valleys (40 atoms, 70 bands, 68 irreducible k-points): 2 s on 4 vCPUs (Intel Xeon).", "Together these used 91 vCPU-minutes."]}}